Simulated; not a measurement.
{"formula": "SrEuZnN2", "space_group": "I4mm", "property": "relaxed structure and formation energy", "method": {"name": "r²SCAN", "program": "dft", "known_error": "On compounds other than oxides and halides in our tests, it missed measured formation enthalpies by 0.06 eV per atom and volumes by 1.6% on average. Its competing phases and elements may have used any of our builds. Put on one zero, their energies agreed within 0.13 meV per atom in nine of ten, but about one magnetic run in fifty ended in another state."}, "notes": ["A learned potential took the relaxation's first steps, and DFT finished it. No distortion of lower symmetry was looked for, except any that an order of spins or orbitals brings, so the crystal may be unstable against one.", "The hull is built from a list of measured and predicted phases of these elements, in the same method. Most of those were relaxed by a learned potential and then loosely by DFT, which in a few left the potential's cell as it was.", "The states at the Fermi level are averaged over about 0.1 eV.", "A label such as N1 counts that element's sites, in the structure's order.", "Our list of phases has no other structure of this formula, so none was compared.", "r²SCAN can make the volume of a compound of divalent Eu 5% too small.", "r²SCAN can choose the wrong magnetic order in a metal."], "caution": "Some of these results are doubtful; see the notes after them.", "values": {"formation_energy_eV_per_atom": -0.792, "energy_above_hull_meV_per_atom": 30, "cohesive_energy_eV_per_atom": 3.8, "band_gap_eV": 0.0, "states_at_fermi_level_per_eV_per_atom": 0.44, "unenhanced_sommerfeld_coefficient_mJ_per_K2_per_mol_of_atoms": 1.04, "density_g_per_cm3": 6.15, "volume_Å3_per_atom": 17.99, "magnetic_order": "ferromagnetic", "kind_of_order_is_decided_in_this_method": true, "net_moment_μB_per_formula_unit": 6.99, "dimensions_of_bonding": 3, "is_polar": true, "nearest_neighbours_Å": {"Zn–N": 1.83, "Eu–N": 2.38, "Sr–N": 2.54}, "neighbours": {"Sr": "5 N (1 at 2.54 and 4 at 2.68 Å), 4 Zn at 3.28 Å, 5 Eu (4 at 3.56 and 1 at 3.93 Å) and 4 Sr at 3.79 Å", "Eu": "5 N (1 at 2.38 and 4 at 2.69 Å), 4 Zn at 3.36 Å, 5 Sr (4 at 3.56 and 1 at 3.93 Å) and 4 Eu at 3.79 Å", "Zn": "2 N at 1.83 and 1.85 Å (180° apart) and 4 Sr at 3.28 Å", "N1": "1 Zn at 1.85 Å, 1 Eu at 2.38 Å and 4 Sr at 2.68 Å", "N2": "1 Zn at 1.83 Å, 1 Sr at 2.54 Å and 4 Eu at 2.69 Å"}, "shortest_distances_of_other_pairs_Å": {"Zn–Zn": 3.79}, "lowest_mixture_of_other_formulas": [{"formula": "Eu2ZnN2", "space_group": "I4/mmm", "share_of_atoms": 0.5, "formation_energy_eV_per_atom": -0.919, "structure_is_by_analogy": true}, {"formula": "Sr2ZnN2", "space_group": "I4/mmm", "share_of_atoms": 0.5, "formation_energy_eV_per_atom": -0.725, "structure_is_from": "the Materials Project"}], "energy_above_that_mixture_meV_per_atom": 30}, "structure": {"cell": {"a": 3.788, "c": 12.535}, "sites": [["Sr", "2a", 0, 0, 0], ["Eu", "2a", 0, 0, 0.3132], ["Zn", "2a", 0, 0, 0.6508], ["N", "2a", 0, 0, 0.5034], ["N", "2a", 0, 0, 0.7971]], "relaxed_in": "r²SCAN", "before_relaxation": {"source": "a calculated one from the Open Quantum Materials Database", "space_group": "I4mm", "cell": {"a": 3.77, "c": 12.689}, "sites": [["Sr", "2a", 0, 0, 0], ["Eu", "2a", 0, 0, 0.3184], ["Zn", "2a", 0, 0, 0.6575], ["N", "2a", 0, 0, 0.5116], ["N", "2a", 0, 0, 0.8017]]}}, "notes_on_the_results": {"notes": ["Through its 5 N, Sr shares edges with 4 Sr and 4 Eu, and corners with 4 Sr (Sr–N–Sr 178°). Through its 5 N, Eu shares edges with 4 Sr and 4 Eu, and corners with 4 Eu (Eu–N–Eu 171°). That count leaves out Zn.", "The formation energy is relative to fcc Sr (ferromagnetic in r²SCAN, unlike the real metal; the moments lower that metal by about 8 meV per Sr atom), distorted bcc Eu (antiferromagnetic in r²SCAN), hcp Zn and N₂ molecules.", "It has no gap, as the valence and conduction bands overlap, by at least 0.25 eV. r²SCAN puts europium's filled 4f states too high, which often closes a gap, and then makes its magnetic order unreliable. In that functional the crystal's electrons nearly fill whole bands, so the real one may well be a semiconductor."]}, "run_times": {"relaxation_and_ground_state": ["The learned potential PET-OMat, first guess at the structure, which DFT may not use (5 atoms): 8 s on 4 vCPUs (AMD EPYC).", "r²SCAN single point (5 atoms, 100 k-points, spin-polarised): 25 s on 4 vCPUs (Intel Xeon).", "r²SCAN relaxation (5 atoms, 400 k-points, spin-polarised, 4 steps): 39 s on 4 vCPUs (Intel Xeon).", "r²SCAN single point, 12 runs (spin-polarised): from 17 s (5 atoms, 243 k-points, light settings) to 47 s (5 atoms, 1,024 k-points) on 4 vCPUs (Intel Xeon), summing to 6.0 min.", "r²SCAN single point, 4 runs (spin-polarised): from 17 s (10 atoms, 512 k-points) to 41 s (20 atoms, 256 k-points) on 16 vCPUs (Intel Xeon), summing to 97 s.", "r²SCAN single point with band energies (5 atoms, 1,024 k-points, bands at 210 k-points, spin-polarised): 32 s on 16 vCPUs (Intel Xeon).", "r²SCAN single point with band energies (5 atoms, 1,024 k-points, bands at 7 k-points, spin-polarised): 42 s on 4 vCPUs (Intel Xeon).", "Together these used 66 vCPU-minutes."]}}